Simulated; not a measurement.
{"formula": "Cs2LiAs", "space_group": "Cmcm", "property": "electric field gradients and quadrupole couplings", "method": {"name": "r²SCAN+rVV10", "program": "dft", "known_error": "In our tests on 74 crystals, 83 quadrupole couplings of various elements lay typically 10% from the measured ones, and within 25% four times in five, though small ones can be far off."}, "notes": ["The gradients are for atoms at rest. Vzz is the tensor's principal value of largest size. A coupling is the size of eQVzz/h, for the isotope's tabulated quadrupole moment Q (Stone, IAEA, INDC(NDS)-0833, 2021).", "The remaining notes are on the crystal's structure and ground state.", "The gap in r²SCAN+rVV10 is typically 20 to 30% too narrow, by our tests."], "values": {"sites": {"Cs": {"Vzz_1e21_V_per_m2": -7.29, "asymmetry": 0.43, "isotope": "133Cs", "quadrupole_coupling_size_MHz": 0.604, "highest_NQR_line_MHz": 0.127}, "Li": {"Vzz_1e21_V_per_m2": -0.45, "asymmetry": 0.08, "isotope": "7Li", "quadrupole_coupling_size_MHz": 0.433, "highest_NQR_line_MHz": 0.217}, "As": {"Vzz_1e21_V_per_m2": -2.39, "asymmetry": 0.35, "Vzz_axis": "along c", "isotope": "75As", "quadrupole_coupling_size_MHz": 17.9, "highest_NQR_line_MHz": 9.15}}}, "structure": {"cell": {"a": 11.195, "b": 8.088, "c": 6.437}, "sites": [["Cs", "8g", 0.167, 0.3591, 0.25], ["Li", "4a", 0, 0, 0], ["As", "4c", 0, 0.769, 0.25]], "relaxed_in": "r²SCAN+rVV10", "starting_structure": "a calculated one, made by putting other elements into a structure from the Materials Project or the Crystallography Open Database and relaxing it with the learned potential PET-OMat"}, "ground_state": {"method": "r²SCAN+rVV10", "program": "dft", "energy_above_hull_meV_per_atom": 0, "magnetic_order": "none"}, "notes_on_the_results": {"notes": ["By Löwdin's projections, As's p orbital along the axis of Vzz holds 1.42 electrons, and the two across it 1.40 each on average. These counts move charge from anions to cations, so they compare only between sites with like neighbours, and to about 0.03 electron. In our tests an imbalance of under 0.2 electron followed the gradient poorly."]}, "run_times": {"this_property": ["r²SCAN+rVV10 single point with electric field gradients (8 atoms, 144 k-points): 12 s on 4 vCPUs (AMD EPYC).", "r²SCAN+rVV10 single point (8 atoms, 144 k-points): 13 s on 4 vCPUs (AMD EPYC).", "Together these used 1.7 vCPU-minutes."]}}